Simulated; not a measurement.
{"formula": "Zr5Pb3Sb", "space_group": "P6_3/mcm", "property": "surface energy and work function", "of": {"face": "(0 0 0 1)", "termination": "half a plane of Zr2Sb, with Zr3Pb3 at 1.51 Å beneath it as cut"}, "method": {"name": "r²SCAN on a slab", "program": "dft", "known_error": "In our r²SCAN tests, work functions were 0.2 eV too low on average and up to 0.7 (37 faces of 16 crystals), and five elements' mean surface energies within 21% of measurement; compounds' are untested."}, "notes": ["The surface stress is rough: in our test on one face of a metal, it went from 0.8 to 1.9 N/m with the mesh and the thickness.", "The cut leaves half of one plane on each side, and a face that ends in a whole plane can have very different values.", "The cut breaks 17.5 Zr–Pb (3.15 to 3.18 Å), 11.6 Zr–Zr (3.03 to 3.58 Å), 4.4 Zr–Sb (2.90 Å) and 1.5 Sb–Sb (3.03 Å) bonds per nm², for the two new faces together.", "The slab is bare and stoichiometric. A learned potential (PET-OMat) chose its cut and starting positions, from which r²SCAN relaxed it. A reconstruction may have been missed, and no other thickness was tried.", "The values leave out spin–orbit coupling."], "values": {"surface_energy_J_per_m2": 1.32, "work_function_eV": 3.63, "tensile_surface_stress_averaged_over_directions_N_per_m": 1.1, "outer_atoms_move_out_from_slab_middle_A": {"Zr": -0.37, "Sb": 0.09}}, "structure": {"cell": {"a": 8.908, "c": 6.055}, "sites": [["Zr", "4d", "1/3", "2/3", 0], ["Zr", "6g", 0.2775, 0, 0.25], ["Pb", "6g", 0.6117, 0, 0.25], ["Sb", "2b", 0, 0, 0]], "relaxed_in": "r²SCAN", "starting_structure": "a calculated one from the Open Quantum Materials Database", "slab": {"atoms": 72, "thickness_A": 12.1, "surface_cell": {"a": 8.91, "b": 15.43, "gamma": 90.0}}}, "ground_state": {"method": "r²SCAN", "program": "dft", "energy_above_hull_meV_per_atom": 0, "magnetic_order": "none"}, "notes_on_the_results": {"notes": ["Another cut of this face gives 1.34 J/m², as the mean of its two sides."]}, "run_times": {"this_property": ["The learned potential PET-OMat, first guess at the structure, which DFT may not use (18 atoms): 7 s on 4 vCPUs (AMD EPYC).", "The learned potential PET-OMat, screening and relaxations of candidate slabs, 4 runs: from 58 s (at most 112 atoms, 1 face) to 3.1 min (at most 112 atoms, 12 faces) on 16 vCPUs, summing to 7.0 min.", "r²SCAN relaxation in a fixed cell, 5 runs (cell with vacuum): from 23 s (36 atoms, 25 k-points, 5 steps) to 1.9 min (90 atoms, 12 k-points, 6 steps) on 16 vCPUs, summing to 6.3 min.", "r²SCAN single point, 9 runs: from 18 s (18 atoms, 539 k-points) to 8.5 min (90 atoms, 24 k-points, cell with vacuum) on 16 vCPUs, summing to 21 min.", "Together these used 9.0 vCPU-hours.", "These runs were for 5 cuts of its faces together."]}}